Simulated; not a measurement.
{"formula": "SrAg2GaGe", "space_group": "Imm2", "property": "Bader charges", "method": {"name": "r²SCAN, with Bader's analysis of the density", "program": "our DFT code", "known_error": "In our tests on over 100 crystals, our DFT code's and VASP's mean charges of an element differed by 0.01 e in the median, and by about 0.3 e at most, in perchlorates, where our DFT code's match a calculation with all the electrons."}, "notes": ["Sites are numbered by element in the order of the structure's list, and are given only where an element's atoms differ by 0.05 e or more.", "A Bader charge is not an oxidation state: in a salt it's usually smaller, and in an alloy it also counts how the atoms share the space.", "Our own script averages the atoms' charges, and gives any maximum of the density on a bond between two like atoms of a non-metal or metalloid to those atoms.", "Electrons between the atoms, as in an electride, count as an atom's unless the density has a maximum there."], "values": {"mean_charges_e": {"Sr": 1.41, "Ag": -0.41, "Ga": 0.04, "Ge": -0.64}, "charges_of_unlike_sites_e": {"Ag1": -0.54, "Ag2": -0.28}, "mean_basin_volumes_Å3": {"Sr": 19.4, "Ag": 23.0, "Ga": 19.9, "Ge": 23.8}}, "structure": {"cell": {"a": 4.254, "b": 4.525, "c": 11.326}, "sites": [["Sr", "2a", 0, 0, 0], ["Ag", "2a", 0, 0, 0.3864], ["Ag", "2b", 0, 0.5, 0.7305], ["Ga", "2b", 0, 0.5, 0.2527], ["Ge", "2a", 0, 0, 0.6158]], "relaxed_in": "r²SCAN", "starting_structure": "a calculated one from the Alexandria database"}, "ground_state": {"method": "r²SCAN", "program": "our DFT code", "energy_above_hull_meV_per_atom": 49, "magnetic_order": "none"}, "run_times": {"this_property": ["Our DFT code, r²SCAN single point with Bader charges (5 atoms, 864 k-points): 65 s on 4 vCPUs (Intel Xeon)."]}}